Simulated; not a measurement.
{"formula": "Sn3SeS2", "space_group": "P-3m1", "property": "Seebeck coefficient against doping and temperature", "of": {"carriers": "holes"}, "method": {"name": "Boltzmann equation at a constant relaxation time, on HSE06's bands with spin–orbit coupling, as our own script fitted them to its levels and r²SCAN's", "program": "The DFT code and BoltzTraP2 26.3.1", "known_error": "In our tests on 16 doped crystals with gaps under 1 eV in r²SCAN, it missed 66 measured coefficients by 20 μV/K in the median, and nine in ten by under 70. Our checks add no k-points between the lines that a note describes, so a value can occasionally be off by several times what they show, above all where many bands cross near an edge, as in a supercell."}, "notes": ["Each mass is that of one parabolic band with as many holes and the same conductivity or Seebeck coefficient. Those are of the holes alone, and count the undoped crystal's own among them.", "The values without an axis are for grains of all orientations side by side.", "While one sign of carrier conducts, the coefficient depends on how the relaxation time changes with energy, and not on its length. The second set of values has scattering in proportion to the density of states, which in doped crystals missed measurements by more, nearly always falling short, and sometimes had the wrong sign.", "Doping only moves the Fermi level in the static crystal's bands, which is crude at 10²¹ per cm³. Phonon drag and polarons are left out, and whether the crystal can be so doped or so heated isn't calculated.", "The remaining notes are on the crystal's structure and ground state.", "The ground state's two gaps alone don't show whether spin–orbit coupling has inverted the bands."], "caution": "Some of these results are doubtful; see the notes after them.", "structure": {"cell": {"a": 4.134, "c": 10.132}, "sites": [["Sn", "1a", 0, 0, 0], ["Sn", "2d", "1/3", "2/3", 0.3244], ["Se", "1b", 0, 0, 0.5], ["S", "2d", "1/3", "2/3", 0.8379]], "relaxed_in": "r²SCAN+rVV10", "starting_structure": "a calculated one from the Open Quantum Materials Database"}, "values": {"net_doping_per_cm3": [1e+18, 1e+19, 1e+20, 1e+21], "seebeck_coefficient_microvolt_per_K": {"300 K": [null, 234, 72, 35], "600 K": [-22, 67, 128, 65], "900 K": [-14, 14, 139, 90]}, "seebeck_coefficient_with_scattering_by_density_of_states_microvolt_per_K": {"300 K": [null, 216, 58, -7], "600 K": [null, null, 97, 0], "900 K": [19, 37, 97, 12]}, "seebeck_coefficient_by_axis_microvolt_per_K": {"a": {"300 K": [null, 234, 72, 35], "600 K": [-21, 69, 128, 65], "900 K": [-13, 15, 139, 90]}, "c": {"300 K": [null, 234, 72, 35], "600 K": [null, null, 128, 66], "900 K": [-16, 12, 138, 91]}}, "conductivity_over_relaxation_time_1e18_per_ohm_m_s": {"300 K": [0.55, 2.5, 19, 130], "600 K": [4.7, 4.9, 18, 130], "900 K": [11, 11, 19, 120]}, "conductivity_over_relaxation_time_by_axis_1e18_per_ohm_m_s": {"a": {"300 K": [0.55, 2.5, 19, 130], "600 K": [4.6, 4.9, 18, 130], "900 K": [11, 11, 19, 120]}, "c": {"300 K": [null, 2.4, 19, 130], "600 K": [4.7, 4.9, 18, 130], "900 K": [11, 11, 19, 120]}}, "undoped_seebeck_coefficient_microvolt_per_K": {"300 K": null, "600 K": -33, "900 K": -17}, "undoped_seebeck_coefficient_with_scattering_by_density_of_states_microvolt_per_K": {"300 K": null, "600 K": null, "900 K": 16}, "undoped_seebeck_coefficient_by_axis_microvolt_per_K": {"a": {"300 K": null, "600 K": -31, "900 K": -16}, "c": {"300 K": null, "600 K": null, "900 K": -19}}, "undoped_conductivity_over_relaxation_time_1e18_per_ohm_m_s": {"300 K": 0.51, "600 K": 4.7, "900 K": 11}, "undoped_conductivity_over_relaxation_time_by_axis_1e18_per_ohm_m_s": {"a": {"300 K": 0.51, "600 K": 4.7, "900 K": 11}, "c": {"300 K": null, "600 K": 4.7, "900 K": 11}}, "undoped_carriers_of_each_sign_per_cm3": {"300 K": 9e+17, "600 K": 1.1e+19, "900 K": 3.1e+19}, "fermi_level_below_the_valence_band_top_eV": {"300 K": [-0.07, -0.01, 0.09, 0.45], "600 K": [-0.07, -0.05, 0.08, 0.43], "900 K": [-0.07, -0.06, 0.05, 0.41]}, "conductivity_mass_in_electron_masses": {"300 K": [0.11, 0.12, 0.15, 0.22], "600 K": [0.14, 0.14, 0.16, 0.22], "900 K": [0.16, 0.16, 0.17, 0.23]}, "seebeck_mass_in_electron_masses": {"300 K": [null, 0.64, 0.54, 1.2], "600 K": [0.58, 0.58, 0.56, 1.1], "900 K": [0.6, 0.6, 0.62, 1.1]}, "highest_power_factor_over_relaxation_time_1e10_W_per_m_K2_s": {"300 K": null, "600 K": 54, "900 K": 100}, "doping_at_that_power_factor_per_cm3": {"300 K": null, "600 K": 1e+21, "900 K": 1e+21}, "seebeck_coefficient_at_that_power_factor_microvolt_per_K": {"300 K": null, "600 K": 65, "900 K": 90}, "with_a_coefficient_of_at_least_100_microvolt_per_K": {"highest_power_factor_over_relaxation_time_1e10_W_per_m_K2_s": {"600 K": 30, "900 K": 84}, "doping_at_that_power_factor_per_cm3": {"600 K": 1e+20, "900 K": 6e+20}, "seebeck_coefficient_at_that_power_factor_microvolt_per_K": {"600 K": 124, "900 K": 101}}, "gap_of_these_bands_eV": 0.16}, "ground_state": {"method": "r²SCAN+rVV10", "program": "dft", "energy_above_hull_meV_per_atom": 77, "magnetic_order": "none"}, "notes_on_the_results": {"notes": ["The bands are r²SCAN's, corrected by a fit to HSE06's own levels at 43 k-points. Near the edges the fit misses a point that is left out of it by about 3 meV, on average.", "The bands have a gap of 0.16 eV, against a gap of 0.17 eV in r²SCAN with spin–orbit coupling.", "Within 0.3 eV of their top, the valence bands have maxima at a point near k = (0.01, 0.04, 0.47) (one valley) and at a point near k = (0.47, 0.03, 0.42) (3 valleys, 0.01 eV lower). Here k is in the reciprocal axes of the conventional cell. Valleys with a barrier of under 15 meV between them count as one. Where two bands cross, the interpolation can make the crossing look like a valley.", "The sums count the calculated bands' states within 1.2 eV of the band edges, with BoltzTraP2's limit on the Fermi function's argument (fd._FD_XMAX) set to 60. For the second set, our script finds the mean squared velocity at each energy in bins of 0.005 meV, on up to eight randomly shifted k-meshes.", "BoltzTraP2 interpolated the bands from 2,076 k-points that symmetry leaves distinct, and misses further points near the edges by about 1 meV. The crystal's lattice planes lie up to 10.1 Å apart, so each k-point near a band edge was put on a line of 12 across the zone, at right angles to those planes. As a check, the sums were repeated with lines of half as many, and with a Fourier series that is smoother from one line to the next, and on a coarser mesh of the interpolated bands, each time with other random shifts. That changes the given tables of Seebeck coefficients and conductivities by 5% or less, with a coefficient's size taken as at least 86 μV/K and at most 500. Any that it changes by over 5%, or doesn't give, is null, as is an axis's coefficient wherever its conductivity is. So is any mass or power factor that rests on one, or itself changes by over 10%, or whose best doping isn't settled.", "If the real crystal has a gap, even HSE06 may leave it too narrow or closed, since the structure was relaxed without one, which can move the bonds that set it.", "The undoped crystal's own electrons and holes change the coefficient by 10 μV/K or more up to 10¹⁸ per cm³ at 300 K, up to 10¹⁹ at 600 K and up to 10²⁰ at 900 K, and the second set's often at heavier doping and lower temperature too. Those values, of which some even have their sign reversed, hang on the gap, and on giving electrons and holes the same relaxation time.", "The undoped values hang on the gap, and the coefficient above all on the assumption that electrons and holes have the same relaxation time. At 900 K the two sets disagree even in its sign, so the bands alone don't settle it.", "The highest power factor is sought among the dopings of 10¹⁷ to 10²¹ per cm³ that give the coefficient the carriers' own sign, and leave the Fermi level within 0.5 eV of the gap. At 600 and 900 K it is still rising at one of those limits. At 600 and 900 K its coefficient is under 100 μV/K in size, so the carriers' own conduction of heat would leave a poor thermoelectric.", "The remaining notes are on the crystal's structure and ground state.", "The ground state's bands, in r²SCAN+rVV10, touch or overlap only slightly, and that functional can close a real gap."]}, "run_times": {"this_property": ["r²SCAN single point, 2 runs (6 atoms): 6 s (72 k-points) and 8 s (243 k-points) on 4 vCPUs (Intel Xeon).", "r²SCAN single point with band energies, 5 runs (6 atoms, 144 k-points): from 10 s (bands at 68 k-points) to 12 s (bands at 103 k-points) on 4 vCPUs (Intel Xeon), summing to 53 s.", "r²SCAN single point with band energies (6 atoms, 144 k-points, bands at 556 k-points): 18 s on 16 vCPUs (Intel Xeon).", "r²SCAN+SOC single point with band energies, 6 runs (6 atoms, 144 k-points): from 6 s (bands at 31 k-points) to 17 s (bands at 132 k-points) on 16 vCPUs (AMD EPYC), summing to 78 s.", "r²SCAN+SOC single point with band energies, 2 runs (6 atoms, 144 k-points): 12 s (bands at 10 k-points) and 15 s (bands at 11 k-points) on 4 vCPUs (Intel Xeon).", "Gaussian-process model of a hybrid's correction to the bands, 3 runs: 2 s each on 4 vCPUs (AMD EPYC), summing to 6 s.", "HSE06+SOC single point with band energies, 2 runs (6 atoms, 50 k-points, light settings): 59 s (bands at 15 k-points) and 2.2 min (bands at 18 k-points) on 16 vCPUs.", "r²SCAN+SOC single point with band energies, 8 runs (6 atoms, 144 k-points): from 39 s to 3.4 min (both of those: bands at 177 k-points) on 16 vCPUs (Intel Xeon), summing to 8.4 min.", "BoltzTraP2, band interpolation and Boltzmann transport, 4 runs (6 atoms, 4 bands): from 23 s to 71 s (both of those: 2,076 irreducible k-points) on 4 vCPUs, summing to 3.0 min.", "BoltzTraP2, band interpolation and search for valleys (6 atoms, 4 bands, 662 irreducible k-points): 17 s on 4 vCPUs (AMD EPYC).", "Together these used 3.9 vCPU-hours."]}}